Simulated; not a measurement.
{"formula": "Hf2TaB6", "space_group": "P6/mmm", "property": "orbital make-up of the electronic states", "method": {"name": "r²SCAN, with Löwdin's projections of the states", "program": "our DFT code", "known_error": "In our tests on 61 crystals, our DFT code and VASP agreed within 0.05 eV on a centre and 1 point on a share nine times in ten, but another choice of orbitals often changes a share by 10 to 60% of itself, and typically moves a centre by 0.1 eV, or by 0.3 for an early metal's d and 0.7 for a metal's p."}, "notes": ["Our DFT code projects the states on free atoms' orbitals, made orthogonal by Löwdin's method, and our own script averages over energy, so counts and shares are approximate.", "A shell's centre is the mean energy of the middle 80% of its filled states, over all its element's atoms, and its marks are the means around their 10% and 90% points. Its count includes its share of the bonds, so a formally empty shell has one too.", "Energies are from the Fermi level, and states are counted down to −17 eV. A shell may have gaps between its marks, so its centre is a mean and needn't be a level. Weight in a distant band can pull a mark far out, and the centre too.", "Densities of states are of both spins, and are converged to about 5%, except beside narrow peaks and in dips. Those at the Fermi level are averaged over about 0.1 eV, so beside a steep edge they take in its tail.", "The rest of the states lies in shells that aren't named, such as most elements' outer s, or in no orbital, as between the atoms. Most metals' empty p shells aren't projected on, so their neighbours' counts and shares take in part of that weight.", "These states are calculated without spin–orbit coupling, which would split Hf 5d and Ta 5d."], "values": {"filled_shells": {"Hf 5d": {"electrons_per_atom": 3.1, "centre_eV": -4.86, "lower_mark_eV": -10.7, "upper_mark_eV": -1.4}, "Ta 5d": {"electrons_per_atom": 3.8, "centre_eV": -4.66, "lower_mark_eV": -10.0, "upper_mark_eV": -1.3}, "B 2p": {"electrons_per_atom": 2.5, "centre_eV": -6.06, "lower_mark_eV": -10.8, "upper_mark_eV": -3.3}}, "states_at_the_fermi_level_per_eV_per_atom": 0.19, "mean_states_per_eV_per_atom_in_ranges_from_the_fermi_level": {"−1.5 to 0 eV": 0.1, "−0.3 to 0 eV": 0.17, "0 to 0.3 eV": 0.22, "0 to 1.5 eV": 0.3}, "shares_at_the_fermi_level_percent": {"Hf 5d": 39, "Ta 5d": 31, "B 2p": 27, "the rest": 3}, "states_at_the_fermi_level_per_eV_per_atom_of_its_element": {"Hf 5d": 0.33, "Ta 5d": 0.53, "B 2p": 0.076}}, "structure": {"cell": {"a": 5.401, "c": 3.416}, "sites": [["Hf", "2c", "1/3", "2/3", 0], ["Ta", "1a", 0, 0, 0], ["B", "6k", 0.3315, 0, 0.5]], "relaxed_in": "r²SCAN", "starting_structure": "a calculated one from the Alexandria database"}, "ground_state": {"method": "r²SCAN", "program": "our DFT code", "energy_above_hull_meV_per_atom": 15, "magnetic_order": "none"}, "notes_on_the_results": {"notes": ["Within 1.5 eV of the Fermi level the density of states, per eV and atom and averaged over about 0.1 eV, is highest (0.40) at +0.95 eV. Within 1.5 eV of the Fermi level it is lowest (0.045) at −1.15 eV."]}, "run_times": {"this_property": ["Our DFT code, r²SCAN single point with density of states (9 atoms, 640 k-points, 3,724-point k-mesh for the density of states): 26 s on 4 vCPUs (AMD EPYC)."]}}